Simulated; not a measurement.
{"formula": "MnZn", "space_group": "P4/nmm", "property": "Bader charges", "method": {"name": "r²SCAN, with Bader's analysis of the density", "program": "our DFT code", "known_error": "In our tests on over 100 crystals, our DFT code's and VASP's mean charges of an element differed by 0.01 e in the median, and by about 0.3 e at most, in perchlorates, where our DFT code's match a calculation with all the electrons."}, "notes": ["A Bader charge is not an oxidation state: in a salt it's usually smaller, and in an alloy it also counts how the atoms share the space.", "Our own script averages the atoms' charges, and gives any maximum of the density on a bond between two like atoms of a non-metal or metalloid to those atoms.", "Electrons between the atoms, as in an electride, count as an atom's unless the density has a maximum there.", "The remaining notes are on the crystal's structure and ground state.", "r²SCAN can give a metal moments that are too large, or that the real one lacks, and can choose the wrong order.", "r²SCAN's large moments on Mn made several metals' volumes over 5% too large in our tests."], "values": {"mean_charges_e": {"Mn": 0.23, "Zn": -0.23}, "mean_basin_volumes_Å3": {"Mn": 13.8, "Zn": 14.8}}, "structure": {"origin_choice": 2, "cell": {"a": 2.875, "c": 6.918}, "sites": [["Mn", "2c", 0.25, 0.25, 0.126], ["Zn", "2c", 0.25, 0.25, 0.6215]], "relaxed_in": "r²SCAN", "starting_structure": "a calculated one from the Open Quantum Materials Database"}, "ground_state": {"method": "r²SCAN", "program": "our DFT code", "energy_above_hull_meV_per_atom": 48, "magnetic_order": "antiferromagnetic"}, "notes_on_the_results": {"notes": ["The remaining notes are on the crystal's structure and ground state.", "The crystal lies 48 meV per atom above another structure of this formula, a measured one (COD 1522571) in space group Pm-3m."]}, "run_times": {"this_property": ["Our DFT code, r²SCAN single point with Bader charges (4 atoms, 3,584 k-points, spin-polarised): 2.3 min on 4 vCPUs (Intel Xeon)."]}}